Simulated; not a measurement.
{"formula": "La4AgSiN", "space_group": "Cmcm", "property": "orbital make-up of the electronic states", "method": {"name": "r²SCAN, with Löwdin's projections of the states", "program": "our DFT code", "known_error": "In our tests on 61 crystals, our DFT code and VASP agreed within 0.05 eV on a centre and 1 point on a share nine times in ten, but another choice of orbitals often changes a share by 10 to 60% of itself, and typically moves a centre by 0.1 eV, or by 0.3 for an early metal's d and 0.7 for a metal's p."}, "notes": ["Our DFT code projects the states on free atoms' orbitals, made orthogonal by Löwdin's method, and our own script averages over energy, so counts and shares are approximate.", "A shell's centre is the mean energy of the middle 80% of its filled states, over all its element's atoms, and its marks are the means around their 10% and 90% points. Its count includes its share of the bonds, so a formally empty shell has one too.", "What a shell has below the lowest energy that is counted, as in the 2s bands of N, O and F, is left out, so its count can be short.", "Energies are from the Fermi level, and states are counted down to −12 eV. A shell may have gaps between its marks, so its centre is a mean and needn't be a level. Weight in a distant band can pull a mark far out, and the centre too.", "Densities of states are of both spins, and are converged to about 5%, except beside narrow peaks and in dips. Those at the Fermi level are averaged over about 0.1 eV, so beside a steep edge they take in its tail.", "The rest of the states lies in shells that aren't named, such as most elements' outer s, or in no orbital, as between the atoms. Most metals' empty p shells aren't projected on, so their neighbours' counts and shares take in part of that weight.", "The d shell of La is wide enough to take in part of the neighbours' states, so its weight in the filled states and at the Fermi level can be too high.", "The f shell of La is empty in the free atom, so its count is mixed in from other states, and its weight in the filled states and at the Fermi level depends much on the projection."], "caution": "The crystal's structure or ground state is in some doubt; see the notes after the results.", "values": {"filled_shells": {"La 5d": {"electrons_per_atom": 1.9, "centre_eV": -1.74, "lower_mark_eV": -4.6, "upper_mark_eV": -0.3}, "La 4f": {"electrons_per_atom": 0.2, "centre_eV": -1.81, "lower_mark_eV": -4.1, "upper_mark_eV": -0.3}, "Ag 4d": {"electrons_per_atom": 9.7, "centre_eV": -5.06, "lower_mark_eV": -5.2, "upper_mark_eV": -4.8}, "Si 3p": {"electrons_per_atom": 3.1, "centre_eV": -1.57, "lower_mark_eV": -2.4, "upper_mark_eV": -0.8}, "N 2p": {"electrons_per_atom": 3.9, "centre_eV": -3.0, "lower_mark_eV": -3.9, "upper_mark_eV": -1.9}}, "states_at_the_fermi_level_per_eV_per_atom": 0.15, "mean_states_per_eV_per_atom_in_ranges_from_the_fermi_level": {"−1.5 to 0 eV": 0.61, "−0.3 to 0 eV": 0.62, "0 to 0.3 eV": 0.25, "0 to 1.5 eV": 1.02}, "shares_at_the_fermi_level_percent": {"La 5d": 79, "La 4f": 6, "Si 3p": 2, "Ag 4d": 2, "N 2p": 2, "the rest": 10}, "states_at_the_fermi_level_per_eV_per_atom_of_its_element": {"La 5d": 0.2, "La 4f": 0.016, "Ag 4d": 0.017, "Si 3p": 0.018, "N 2p": 0.017}}, "structure": {"cell": {"a": 7.172, "b": 15.147, "c": 7.163}, "sites": [["La", "4c", 0, 0.0747, 0.25], ["La", "4c", 0, 0.4253, 0.25], ["La", "8d", 0.25, 0.25, 0], ["Ag", "4c", 0, 0.6162, 0.25], ["Si", "4c", 0, 0.8738, 0.25], ["N", "4c", 0, 0.2453, 0.25]], "relaxed_in": "r²SCAN", "starting_structure": "a calculated one from the Alexandria database"}, "ground_state": {"method": "r²SCAN", "program": "our DFT code", "energy_above_hull_meV_per_atom": 54, "magnetic_order": "none"}, "notes_on_the_results": {"notes": ["Within 1.5 eV of the Fermi level the density of states, per eV and atom and averaged over about 0.1 eV, is highest (2.39) at the upper end of that range. Within 1.5 eV of the Fermi level it is lowest (0.11) at +0.05 eV.", "The remaining notes are on the crystal's structure and ground state.", "The ground state's bands, in r²SCAN, touch or overlap only slightly, and that functional can close a real gap."]}, "run_times": {"this_property": ["Our DFT code, r²SCAN single point with density of states (14 atoms, 180 k-points, 900-point k-mesh for the density of states): 43 s on 16 vCPUs (AMD EPYC)."]}}